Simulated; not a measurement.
{"formula": "Eu5Nb4O15", "space_group": "P-3m1", "property": "magnetic moments under pressure", "method": {"name": "r²SCAN, from cells of slightly less and more volume with the shape and atoms relaxed, at 0 K", "program": "dft", "known_error": "In our tests of r²SCAN on three strongly magnetic metals, the net moment's fall with pressure was within 12% of the measured one in two of them, but three times too small in YFe₂, and in 29 crystals whose d ln m/d ln V was 1 or more, another meta-GGA found no magnetic order in half, and typically differed by a factor of two in the rest."}, "notes": ["The remaining notes are on the crystal's structure and ground state.", "r²SCAN can make the volume of a compound of divalent Eu 5% too small.", "r²SCAN can choose the wrong magnetic order in a metal."], "caution": "Some of these results are doubtful; see the notes after them.", "structure": {"cell": {"a": 5.639, "c": 11.418}, "sites": [["Eu", "1a", 0, 0, 0], ["Eu", "2d", "1/3", "2/3", 0.2238], ["Eu", "2d", "1/3", "2/3", 0.5614], ["Nb", "2c", 0, 0, 0.32], ["Nb", "2d", "1/3", "2/3", 0.8954], ["O", "3e", 0.5, 0, 0], ["O", "6i", 0.1641, 0.8359, 0.8037], ["O", "6i", 0.1709, 0.8291, 0.3942]], "relaxed_in": "r²SCAN", "starting_structure": "a calculated one from the Materials Project"}, "values": {"log_moment_slope_with_log_volume": 0.05, "hydrostatic_bulk_modulus_GPa": 136}, "ground_state": {"method": "r²SCAN", "program": "dft", "energy_above_hull_meV_per_atom": 16, "magnetic_order": "ferrimagnetic", "kind_of_order_is_decided_in_this_method": false}, "notes_on_the_results": {"notes": ["Those differ slightly, which adds to the error of any difference between the runs, and can by itself fail a check.", "With 2% less and more volume (steps of 0.02 in ln V), and the shape and atoms relaxed, in the same magnetic order, the pressure changes by +2.84 and −2.58 GPa, which is a bulk modulus of 136 GPa. Each 1% of volume changes a by 0.28% and c by 0.45%.", "The integral of the spin density's size, which is 1.45 μB per atom, changes by −0.10% when squeezed and by +0.10% when stretched, so d ln m/d ln V is 0.05. The net moment changes by −0.004 and +0.004 μB per formula unit.", "Its elastic constants didn't settle whether the structure is mechanically stable, and these results are for it with its symmetry kept.", "The remaining notes are on the crystal's structure and ground state.", "The magnetic order is undecided, since the lowest states are too close to rank with confidence.", "r²SCAN puts europium's filled 4f states too high, which often closes a gap, and then makes its magnetic order unreliable. In that functional the crystal's electrons nearly fill whole bands, so the real one may well be a semiconductor."]}, "run_times": {"this_property": ["r²SCAN relaxation in a fixed cell, 4 runs (24 atoms, 375 k-points, spin-polarised): from 62 s (4 steps) to 2.3 min (6 steps) on 16 vCPUs (AMD EPYC), summing to 6.8 min.", "r²SCAN relaxation in a fixed cell (24 atoms, 375 k-points, spin-polarised, 5 steps): 3.7 min on 16 vCPUs (AMD EPYC).", "Together these used 2.8 vCPU-hours."]}}